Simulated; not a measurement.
{"formula": "CrMo2Se4S2", "space_group": "Pc", "property": "band gap", "method": {"name": "HSE06, without phonons or spin–orbit coupling", "program": "dft", "known_error": "In our tests HSE06 left no gap in two magnets that are measured to have one of about 1 eV or more."}, "notes": ["The calculation keeps the crystal's symmetry, so it could miss a gap that needs orbitals or charges to order, or atoms to pair.", "The remaining notes are on the crystal's structure and ground state.", "Without a U, r²SCAN+rVV10 can turn an insulating sulfide or selenide with moments into a metal, as r²SCAN did GaV₄S₈ in our tests, though most such metals had no gap in HSE06 either.", "r²SCAN+rVV10 can give a metal moments that are too large, or that the real one lacks, and can choose the wrong order."], "structure": {"cell": {"a": 19.024, "b": 3.267, "c": 5.654, "beta": 95.69}, "sites": [["Cr", "2a", 0, 0.2468, 0], ["Mo", "2a", 0.3255, 0.25, 0.7762], ["Mo", "2a", 0.6719, 0.25, 0.5584], ["Se", "2a", 0.2373, 0.2499, 0.4134], ["Se", "2a", 0.4137, 0.25, 0.4722], ["Se", "2a", 0.5838, 0.25, 0.8624], ["Se", "2a", 0.7602, 0.2498, 0.9213], ["S", "2a", 0.0749, 0.2537, 0.6918], ["S", "2a", 0.9249, 0.2535, 0.6417]], "relaxed_in": "r²SCAN+rVV10", "starting_structure": "a calculated one from the Alexandria database"}, "values": {"band_gap_eV": 0.0}, "ground_state": {"method": "r²SCAN+rVV10", "program": "dft", "energy_above_hull_meV_per_atom": 93, "band_gap_eV": 0.0, "magnetic_order": "antiferromagnetic"}, "notes_on_the_results": {"notes": ["The remaining notes are on the crystal's structure and ground state.", "The crystal's structure is within 0.1 Å of space group R3m.", "The crystal's relaxation began in space group P3m1 with 9 atoms in the primitive cell, and didn't keep that symmetry.", "The ground state's Fermi level lies about 0.8 eV below a gap of about 0.6 eV, with 4 holes between them for every 36 atoms."]}, "run_times": {"this_property": ["HSE06 single point with band energies, 2 runs (36 atoms, 12 k-points, bands at 9 k-points, spin-polarised): 38 to 41 min each on 32 vCPUs (AMD EPYC).", "PBEsol+U single point, 4 runs (36 atoms, 9 k-points, spin-polarised): 60 s to 1.7 min each on 4 vCPUs (AMD EPYC), summing to 5.5 min.", "PBEsol+U search for the lowest filling of the orbitals (36 atoms, 9 k-points, spin-polarised, light settings): 11 min on 16 vCPUs (AMD EPYC).", "Together these used 45 vCPU-hours."]}}